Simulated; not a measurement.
{"formula": "LiH2AsO4", "space_group": "Pna2_1", "property": "Seebeck coefficient against doping and temperature", "of": {"carriers": "holes"}, "method": {"name": "Boltzmann equation at a constant relaxation time, on r²SCAN's bands with spin–orbit coupling", "program": "The DFT code and BoltzTraP2 26.3.1", "known_error": "In our only tests with gaps over 1 eV in r²SCAN, on three oxides and TiCoSb, whose gaps reach 2.2 eV, it fell short of all 14 measured coefficients, typically by a third."}, "notes": ["BoltzTraP2 interpolated the bands from 56 k-points that symmetry leaves distinct, and misses further points near the edges by about 1 meV.", "Each mass is that of one parabolic band with as many holes and the same conductivity or Seebeck coefficient.", "The values without an axis are for grains of all orientations side by side.", "While one sign of carrier conducts, the coefficient depends on how the relaxation time changes with energy, and not on its length. The second set of values has scattering in proportion to the density of states, which in doped crystals missed measurements by more, nearly always falling short, and sometimes had the wrong sign.", "Doping only moves the Fermi level in the static crystal's bands, which is crude at 10²¹ per cm³. Phonon drag and polarons are left out, and whether the crystal can be so doped or so heated isn't calculated.", "The remaining notes are on the crystal's structure and ground state.", "The gap in r²SCAN is typically 20 to 30% too narrow, by our tests."], "caution": "Some of these results are doubtful; see the notes after them.", "structure": {"cell": {"a": 6.401, "b": 7.711, "c": 7.308}, "sites": [["Li", "4a", 0.0182, 0.2148, 0], ["H", "4a", 0.016, 0.8786, 0.0574], ["H", "4a", 0.0168, 0.3633, 0.3276], ["As", "4a", 0.1976, 0.5799, 0.1739], ["O", "4a", 0.0596, 0.0114, 0.5971], ["O", "4a", 0.0785, 0.3808, 0.2001], ["O", "4a", 0.0778, 0.691, 0.0097], ["O", "4a", 0.2191, 0.6864, 0.3694]], "relaxed_in": "r²SCAN", "starting_structure": "a measured one from the Crystallography Open Database"}, "values": {"net_doping_per_cm3": [1e+18, 1e+19, 1e+20, 1e+21], "seebeck_coefficient_microvolt_per_K": {"300 K": [807, 609, 410, 215], "600 K": [862, 664, 466, 267], "900 K": [892, 694, 495, 296]}, "seebeck_coefficient_with_scattering_by_density_of_states_microvolt_per_K": {"300 K": [746, 548, 350, 162], "600 K": [838, 640, 441, 246], "900 K": [888, 690, 492, 296]}, "seebeck_coefficient_by_axis_microvolt_per_K": {"a": {"300 K": [845, 646, 449, 256], "600 K": [894, 696, 498, 298], "900 K": [917, 719, 520, 321]}, "b": {"300 K": [837, 639, 441, 249], "600 K": [887, 689, 490, 291], "900 K": [908, 710, 511, 312]}, "c": {"300 K": [786, 588, 390, 190], "600 K": [835, 636, 438, 238], "900 K": [865, 667, 468, 269]}}, "conductivity_over_relaxation_time_1e18_per_ohm_m_s": {"300 K": [0.0016, 0.016, 0.16, 1.5], "600 K": [0.00089, 0.0089, 0.088, 0.84], "900 K": [0.00061, 0.0061, 0.061, 0.58]}, "conductivity_over_relaxation_time_by_axis_1e18_per_ohm_m_s": {"a": {"300 K": [0.0011, 0.011, 0.11, 1.1], "600 K": [0.00081, 0.0081, 0.081, 0.8], "900 K": [0.00064, 0.0064, 0.064, 0.62]}, "b": {"300 K": [0.00069, 0.0069, 0.069, 0.66], "600 K": [0.00048, 0.0048, 0.048, 0.47], "900 K": [0.00036, 0.0036, 0.036, 0.35]}, "c": {"300 K": [0.0031, 0.031, 0.3, 2.7], "600 K": [0.0014, 0.014, 0.14, 1.3], "900 K": [0.00082, 0.0082, 0.082, 0.78]}}, "fermi_level_below_the_valence_band_top_eV": {"300 K": [-0.19, -0.13, -0.07, -0.01], "600 K": [-0.44, -0.32, -0.2, -0.08], "900 K": [-0.7, -0.52, -0.34, -0.16]}, "conductivity_mass_in_electron_masses": {"300 K": [17, 17, 18, 19], "600 K": [32, 32, 32, 34], "900 K": [46, 46, 47, 48]}, "seebeck_mass_in_electron_masses": {"300 K": [11, 11, 11, 11], "600 K": [8.7, 8.7, 8.7, 8.4], "900 K": [7.3, 7.3, 7.3, 7.1]}, "highest_power_factor_over_relaxation_time_1e10_W_per_m_K2_s": {"300 K": 6.8, "600 K": 6.0, "900 K": 5.1}, "doping_at_that_power_factor_per_cm3": {"300 K": 1e+21, "600 K": 1e+21, "900 K": 1e+21}, "seebeck_coefficient_at_that_power_factor_microvolt_per_K": {"300 K": 215, "600 K": 267, "900 K": 296}, "gap_of_these_bands_eV": 5.02}, "ground_state": {"method": "r²SCAN", "program": "dft", "energy_above_hull_meV_per_atom": 5, "magnetic_order": "none"}, "notes_on_the_results": {"notes": ["The holes are so heavy that they may hop rather than move in bands, which the calculation assumes.", "The bands have a gap of 5.02 eV, against a gap of 5.02 eV without spin–orbit coupling.", "Within 0.3 eV of their top, the valence bands have maxima at Γ (one valley), at the zone-boundary point k = (0.5, 0.5, 0) (one valley, 0.03 eV lower), at a point near k = (0, 0.23, 0) (2 valleys, 0.07 eV lower), at the zone-boundary point k = (0, 0.5, 0.5) (one valley, in one spin–orbit branch, 0.09 eV lower) and further off at other points. Here k is in the reciprocal axes of the conventional cell. Valleys with a barrier of under 15 meV between them count as one. Where the coupling parts the spins, a valley that is named for a point may lie beside it.", "The highest power factor is sought among the dopings of 10¹⁷ to 10²¹ per cm³ that give the coefficient the carriers' own sign, and leave the Fermi level within 0.5 eV of the gap. At 300, 600 and 900 K it is still rising at one of those limits."]}, "run_times": {"this_property": ["r²SCAN+SOC single point with band energies, 2 runs (32 atoms, 36 k-points): 40 s (bands at 30 k-points) and 61 s (bands at 50 k-points) on 16 vCPUs (AMD EPYC).", "BoltzTraP2, band interpolation and Boltzmann transport (32 atoms, 38 bands, 56 irreducible k-points): 6 s on 4 vCPUs (Intel Xeon).", "BoltzTraP2, band interpolation and search for valleys (32 atoms, 38 bands, 56 irreducible k-points): 3 s on 4 vCPUs (AMD EPYC).", "Together these used 28 vCPU-minutes."]}}